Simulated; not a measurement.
{"formula": "Hf2VFeAl2", "space_group": "Amm2", "property": "magnetic ground state among collinear orders", "method": {"name": "r²SCAN", "program": "dft", "known_error": "On metals of V to Ni other than oxides and halides in our tests, it told rightly whether a magnet has a net moment or is an antiferromagnet in 82 of 96, made strong magnets' net moments 14% too large on average, and gave moments to 13 of 22 that have no magnetic order. Its competing phases and elements may have used any of our builds. Put on one zero, their energies agreed within 0.13 meV per atom in nine of ten, but about one magnetic run in fifty ended in another state."}, "notes": ["The moments are spins alone, and a site's is that within a sphere whose radius is about 0.4 of its atom's shortest bond.", "A label such as Hf1 counts that element's sites, in the structure's order.", "The values with spin–orbit coupling rest on a further run, with no atom moved and the spins started along c. All the others leave it out.", "Moments that are too large can reverse the polarisation's sign, as they do in iron.", "r²SCAN puts the magnetic metals Cr, Fe and Co too low in energy beside many of their compounds, so one that has been made can seem unstable, most of all where that element is among its competing phases.", "In our tests r²SCAN made most magnetic metals' net moments too large, a few by over half. A weak moment can be several times too large, and even a large one may not be real."], "caution": "Some of these results are doubtful; see the notes after them.", "values": {"magnetic_order": "ferrimagnetic", "kind_of_order_is_decided_in_this_method": true, "net_moment_μB_per_formula_unit": 1.59, "magnetisation_T": 0.19, "site_moments_μB": {"Hf1": 0.07, "Hf2": -0.1, "V": 1.08, "Fe1": -2.18, "Fe2": 2.5}, "spin_polarisation_at_fermi_level_percent": -5, "with_spin_orbit": {"sizes_of_spin_moments_μB": {"V": 1.08, "Fe": {"from": 2.18, "to": 2.51}}, "net_spin_moment_μB_per_formula_unit": 1.62}, "without_it_on_the_same_k_points": {"sizes_of_spin_moments_μB": {"V": 1.09, "Fe": {"from": 2.18, "to": 2.51}}, "net_spin_moment_μB_per_formula_unit": 1.64}, "list_of_orders": [{"order": "the ground state's order (spins opposed in all of the Fe1–V pairs at 2.44 Å, all at 2.69 Å and none of the Fe2–V pairs at 4.52 Å)", "energy_meV_per_magnetic_atom": -4.0}, {"order": "Fe opposed to V (spins opposed in all of the Fe1–V pairs at 2.44 Å, all at 2.69 Å and all of the Fe2–V pairs at 4.52 Å)", "energy_meV_per_magnetic_atom": 0}, {"order": "spins opposed in all of the Fe1–V pairs at 2.44 Å, all at 2.69 Å and half of the Fe2–V pairs at 4.52 Å", "energy_meV_per_magnetic_atom": 8.3}]}, "structure": {"cell": {"a": 8.45, "b": 5.226, "c": 8.88}, "sites": [["Hf", "4c", 0.183, 0, 0], ["Hf", "4c", 0.3138, 0, 0.333], ["V", "4d", 0, 0.2317, 0.2574], ["Fe", "2a", 0, 0, 0.4994], ["Fe", "2b", 0.5, 0, 0.8346], ["Al", "4c", 0.2471, 0, 0.669], ["Al", "4e", 0.5, 0.2431, 0.0771]], "relaxed_in": "r²SCAN", "starting_structure": "a calculated one, made by putting other elements into a structure from the Materials Project or the Crystallography Open Database and relaxing it with the learned potential PET-OMat"}, "ground_state": {"method": "r²SCAN", "program": "dft", "energy_above_hull_meV_per_atom": 54}, "notes_on_the_results": {"notes": ["By their coarse meshes of k-points, the list's energies can be several meV off.", "The polarisation is averaged over about 0.1 eV, and is negative since it favours the minority spin.", "Spins are parallel out to 2.42 Å, and opposed in all of the Fe1–V pairs at 2.47 Å and in all at 2.69 Å.", "This is the lowest state found from 21 collinear starts. The list's distances and energies, per V or Fe atom, are from rougher runs with fewer k-points, on the structure relaxed from parallel spins. With the two compared states relaxed and with the full k-points, this state lies 10.4 meV per V or Fe atom below the state whose large Fe spins are parallel. The list leaves out further states, from +14.9 up."]}}